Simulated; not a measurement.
{"formula": "NiReF6", "space_group": "R-3", "property": "magnetic ground state among collinear orders", "method": {"name": "r²SCAN+U (U = 2.4 eV on Ni)", "program": "dft", "known_error": "On oxides and halides with a U in our tests, it told rightly whether a magnet has a net moment or is an antiferromagnet in 158 of 184, missed measured ordered moments by 0.3 μB on average, and gave an order to 10 of 11 that really have none. Its competing phases and elements may have used any of our builds. Put on one zero, their energies agreed within 0.13 meV per atom in nine of ten, but about one magnetic run in fifty ended in another state."}, "notes": ["The moments are spins alone, and a site's is that within a sphere whose radius is about 0.4 of its atom's shortest bond. That holds only a third to three quarters of a 4d or 5d ion's spin.", "The values with spin–orbit coupling rest on a further run, with no atom moved and the spins started along c. All the others leave it out.", "With spin–orbit coupling a gap in r²SCAN+U is usually too narrow, so it needn't be nearer the real one than the gap without.", "The magnetic orders were compared without spin–orbit coupling, which is strong on Re, and can change which is lowest."], "caution": "Some of these results are doubtful; see the notes after them.", "structure": {"cell": {"a": 5.013, "c": 13.819}, "sites": [["Ni", "3a", 0, 0, 0], ["Re", "3b", 0, 0, 0.5], ["F", "18f", 0.0044, 0.3611, 0.2491]], "relaxed_in": "r²SCAN+U (U = 2.4 eV on Ni)", "starting_structure": "a calculated one, made by putting other elements into a structure from the Materials Project or the Crystallography Open Database and relaxing it with the learned potential PET-OMat"}, "values": {"magnetic_order": "ferrimagnetic", "kind_of_order_is_decided_in_this_method": true, "net_moment_μB_per_formula_unit": 1.0, "magnetisation_T": 0.12, "site_moments_μB": {"Ni": -1.74, "Re": 1.47, "F": 0.04}, "with_spin_orbit": {"sizes_of_spin_moments_μB": {"Ni": 1.73, "Re": 1.44}, "net_spin_moment_μB_per_formula_unit": 0.94}, "without_it_on_the_same_k_points": {"sizes_of_spin_moments_μB": {"Ni": 1.74, "Re": 1.47}, "net_spin_moment_μB_per_formula_unit": 1.0}, "list_of_orders": [{"order": "the ground state's order (spins opposed in all of the Ni–Re pairs at 3.72 Å, none of the Ni–Ni pairs at 5.06 Å and none of the Re–Re pairs at 5.06 Å)", "energy_meV_per_magnetic_atom": -36}, {"order": "spins opposed in 2/3 of the Ni–Re pairs at 3.72 Å, 2/3 of the Ni–Ni pairs at 5.06 Å and 2/3 of the Re–Re pairs at 5.06 Å", "energy_meV_per_magnetic_atom": -24}, {"order": "spins opposed in half of the Ni–Re pairs at 3.72 Å, 2/3 of the Ni–Ni pairs at 5.06 Å and 2/3 of the Re–Re pairs at 5.06 Å", "energy_meV_per_magnetic_atom": -18.6}, {"order": "parallel spins", "energy_meV_per_magnetic_atom": 0}]}, "ground_state": {"method": "r²SCAN+U", "program": "dft", "energy_above_hull_meV_per_atom": 0}, "notes_on_the_results": {"notes": ["By their coarse meshes of k-points, the list's energies can be several meV off.", "Spins are opposed in all of the Ni–Re pairs at 3.70 Å and in none of the Ni–Ni pairs at 5.01 Å.", "This is the lowest state found from nine collinear starts. The list's distances and energies, per Ni or Re atom, are from rougher runs with fewer k-points, on the structure relaxed from parallel spins. With the two compared states relaxed and with the full k-points, this state lies 39 meV per Ni or Re atom below parallel spins. The list leaves out further states, from −18.5 up.", "The crystal has moments on Re, which has no U, and in our tests on such compounds the gap in r²SCAN+U was typically a third of HSE06's."]}}